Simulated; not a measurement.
{"formula": "BaWO4", "space_group": "I4_1/a", "property": "Seebeck coefficient against doping and temperature", "of": {"carriers": "holes"}, "method": {"name": "Boltzmann equation at a constant relaxation time, on r²SCAN's bands with spin–orbit coupling", "program": "The DFT code and BoltzTraP2 26.3.1", "known_error": "In our only tests with gaps over 1 eV in r²SCAN, on three oxides and TiCoSb, whose gaps reach 2.2 eV, it fell short of all 14 measured coefficients, typically by a third."}, "notes": ["BoltzTraP2 interpolated the bands from 193 k-points that symmetry leaves distinct, and misses further points near the edges by about 1 meV.", "Each mass is that of one parabolic band with as many holes and the same conductivity or Seebeck coefficient.", "The values without an axis are for grains of all orientations side by side.", "While one sign of carrier conducts, the coefficient depends on how the relaxation time changes with energy, and not on its length. The second set of values has scattering in proportion to the density of states, which in doped crystals missed measurements by more, nearly always falling short, and sometimes had the wrong sign.", "Doping only moves the Fermi level in the static crystal's bands, which is crude at 10²¹ per cm³. Phonon drag and polarons are left out, and whether the crystal can be so doped or so heated isn't calculated.", "The remaining notes are on the crystal's structure and ground state.", "In a wide-gap oxide of Ti, V, Nb, Ta, Mo or W, the gap in r²SCAN is typically 0 to 15% below the measured edge of absorption, by our tests."], "caution": "Some of these results are doubtful; see the notes after them.", "structure": {"origin_choice": 2, "cell": {"a": 5.644, "c": 12.683}, "sites": [["Ba", "4a", 0, 0.25, 0.125], ["W", "4b", 0, 0.25, 0.625], ["O", "16f", 0.125, 0.0197, 0.7036]], "relaxed_in": "r²SCAN", "starting_structure": "a calculated one from the Materials Project"}, "values": {"net_doping_per_cm3": [1e+18, 1e+19, 1e+20, 1e+21], "seebeck_coefficient_microvolt_per_K": {"300 K": [745, 547, 353, 181], "600 K": [833, 635, 437, 241], "900 K": [870, 672, 473, 276]}, "seebeck_coefficient_with_scattering_by_density_of_states_microvolt_per_K": {"300 K": [621, 423, 232, 84], "600 K": [754, 555, 358, 174], "900 K": [818, 620, 422, 229]}, "seebeck_coefficient_by_axis_microvolt_per_K": {"a": {"300 K": [744, 547, 354, 182], "600 K": [832, 633, 435, 240], "900 K": [866, 667, 469, 271]}, "c": {"300 K": [746, 548, 353, 175], "600 K": [839, 641, 443, 249], "900 K": [887, 689, 491, 295]}}, "conductivity_over_relaxation_time_1e18_per_ohm_m_s": {"300 K": [0.0056, 0.055, 0.55, 4.9], "600 K": [0.0037, 0.037, 0.37, 3.5], "900 K": [0.0027, 0.027, 0.27, 2.6]}, "conductivity_over_relaxation_time_by_axis_1e18_per_ohm_m_s": {"a": {"300 K": [0.0068, 0.068, 0.66, 6.0], "600 K": [0.0045, 0.045, 0.45, 4.2], "900 K": [0.0033, 0.033, 0.32, 3.1]}, "c": {"300 K": [0.0031, 0.031, 0.31, 2.8], "600 K": [0.0021, 0.021, 0.21, 1.9], "900 K": [0.0016, 0.016, 0.16, 1.6]}}, "fermi_level_below_the_valence_band_top_eV": {"300 K": [-0.15, -0.09, -0.03, 0.04], "600 K": [-0.38, -0.26, -0.14, -0.01], "900 K": [-0.63, -0.45, -0.27, -0.09]}, "conductivity_mass_in_electron_masses": {"300 K": [5.1, 5.1, 5.2, 5.7], "600 K": [7.6, 7.6, 7.7, 8.2], "900 K": [10, 10, 10, 11]}, "seebeck_mass_in_electron_masses": {"300 K": [7.0, 7.0, 7.2, 8.1], "600 K": [6.9, 6.9, 6.9, 6.8], "900 K": [6.2, 6.2, 6.1, 6.0]}, "highest_power_factor_over_relaxation_time_1e10_W_per_m_K2_s": {"300 K": 16, "600 K": 20, "900 K": 20}, "doping_at_that_power_factor_per_cm3": {"300 K": 1e+21, "600 K": 1e+21, "900 K": 1e+21}, "seebeck_coefficient_at_that_power_factor_microvolt_per_K": {"300 K": 181, "600 K": 241, "900 K": 276}, "gap_of_these_bands_eV": 5.2}, "ground_state": {"method": "r²SCAN", "program": "dft", "energy_above_hull_meV_per_atom": 0, "magnetic_order": "none"}, "notes_on_the_results": {"notes": ["The holes are so heavy that they may hop rather than move in bands, which the calculation assumes.", "The bands have a gap of 5.20 eV, against a gap of 5.25 eV without spin–orbit coupling.", "Within 0.3 eV of their top, the valence bands have maxima at Γ (one valley), at Γ (one valley, 0.06 eV lower), at a point near k = (0.14, 0, 1) (2 valleys, 0.20 eV lower), at a point near k = (0.13, 0.13, 1) (2 valleys, 0.22 eV lower) and further off at other points. Here k is in the reciprocal axes of the conventional cell. Valleys with a barrier of under 15 meV between them count as one.", "The highest power factor is sought among the dopings of 10¹⁷ to 10²¹ per cm³ that give the coefficient the carriers' own sign, and leave the Fermi level within 0.5 eV of the gap. At 300, 600 and 900 K it is still rising at one of those limits.", "The remaining notes are on the crystal's structure and ground state.", "The crystal's relaxation began in space group C2/c with 12 atoms in the primitive cell, and ended within 0.03 Å of the higher symmetry of space group I4_1/a."]}, "run_times": {"this_property": ["r²SCAN+SOC single point with band energies, 2 runs (12 atoms, 45 k-points): 29 s (bands at 62 k-points) and 2.5 min (bands at 159 k-points) on 16 vCPUs (AMD EPYC).", "BoltzTraP2, band interpolation and Boltzmann transport (12 atoms, 15 bands, 193 irreducible k-points): 7 s on 4 vCPUs (AMD EPYC).", "BoltzTraP2, band interpolation and search for valleys (12 atoms, 15 bands, 193 irreducible k-points): 3 s on 4 vCPUs (AMD EPYC).", "Together these used 49 vCPU-minutes."]}}